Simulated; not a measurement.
{"formula": "NbV3O8", "space_group": "Cm", "property": "surface energy and band edges", "of": {"face": "(0 0 1)", "terminations": ["O, with O at 0.11 Å and VO at 0.44 Å beneath it as cut", "O, with O at 0.18 Å and VO at 0.45 Å beneath it as cut"]}, "method": {"name": "r²SCAN+U (U = 1 eV on V) on a slab", "program": "dft"}, "notes": ["The cut breaks 13.0 V–O (2.07 to 2.47 Å) and 4.3 Nb–O (2.35 Å) bonds per nm², for the two new faces together.", "The slab's two sides differ, so its energy and stress are their means, and any pair of numbers is in the order of the terminations.", "With a U, the d or f electrons at a face may have several states, and no other was sought.", "The slab is bare and stoichiometric. A learned potential (PET-OMat) chose its cut.", "The remaining notes are on the crystal's structure and ground state.", "In our tests on oxides, the gap in r²SCAN with a U missed measured ones by 0.5 eV on average, and was about as often too wide as too narrow.", "r²SCAN+U can choose the wrong magnetic order, or give one to a crystal that really has none."], "caution": "Some of these results are doubtful; see the notes after them.", "structure": {"cell": {"a": 12.191, "b": 3.794, "c": 6.59, "beta": 106.45}, "sites": [["Nb", "2a", 0, 0, 0], ["V", "2a", 0.0998, 0, 0.5808], ["V", "2a", 0.2956, 0, 0.9725], ["V", "2a", 0.3963, 0, 0.5445], ["O", "2a", 0.0635, 0, 0.2816], ["O", "2a", 0.1352, 0, 0.9068], ["O", "2a", 0.2497, 0, 0.6453], ["O", "2a", 0.3332, 0, 0.2889], ["O", "2a", 0.4617, 0, 0.9357], ["O", "2a", 0.5569, 0, 0.5713], ["O", "2a", 0.8342, 0, 0.9837], ["O", "2a", 0.9371, 0, 0.6283]], "relaxed_in": "r²SCAN+U (U = 1 eV on V)", "starting_structure": "a calculated one from the Materials Project", "slab": {"atoms": 72, "thickness_A": 19.0, "surface_cell": {"a": 6.38, "b": 7.59, "gamma": 72.7}}}, "values": {"mean_surface_energy_J_per_m2": null, "ionisation_energy_eV": null, "electron_affinity_eV": null}, "ground_state": {"method": "r²SCAN+U", "program": "dft", "energy_above_hull_meV_per_atom": 30, "magnetic_order": "antiferromagnetic"}, "notes_on_the_results": {"notes": ["As cut, the slab has an electric field inside, from a polar cut or from charge that passes between its sides, and it wasn't relaxed. Another termination of this face needn't have one. Such a field tilts a slab's levels, and makes its energy depend on its thickness. So its figures are unreliable, and none is given as a value."], "on_the_method": {"known_error": "None applies, since it gives no value."}}, "run_times": {"this_property": ["The learned potential PET-OMat, first guess at the structure, which DFT may not use (24 atoms): 17 s on 4 vCPUs (Intel Xeon).", "The learned potential PET-OMat, screening and relaxations of candidate slabs, 7 runs: from 9 s (at most 96 atoms) to 6.7 min (at most 96 atoms, 11 faces) on 16 vCPUs, summing to 25 min.", "r²SCAN+U single point, 21 runs (spin-polarised): from 8 s (24 atoms, 42 k-points) to 24 min (72 atoms, 72 k-points, cell with vacuum) on 16 vCPUs, summing to 93 min.", "r²SCAN+U single point (120 atoms, 48 k-points, spin-polarised, cell with vacuum): 26 min on 32 vCPUs (Intel Xeon).", "r²SCAN+U relaxation in a fixed cell, 5 runs (spin-polarised): from 30 s (24 atoms, 42 k-points, 6 steps) to 16 min (144 atoms, 3 k-points, cell with vacuum, 20 steps) on 16 vCPUs (AMD EPYC), summing to 33 min.", "r²SCAN+U single point, with its SCF unconverged, 2 runs (120 atoms, 6 k-points, spin-polarised, cell with vacuum): 66 min to 2.0 h each on 16 vCPUs.", "r²SCAN+U single point, out of memory (120 atoms, 6 k-points, spin-polarised, cell with vacuum): 8 s on 32 vCPUs (Intel Xeon).", "r²SCAN+U single point with band energies (24 atoms, 24 k-points, bands at 1 k-point, spin-polarised): 9 s on 16 vCPUs (AMD EPYC).", "HSE06 single point with band energies (24 atoms, 24 k-points, bands at 2 k-points, spin-polarised): 45 s on 16 vCPUs (AMD EPYC).", "Together these used 103 vCPU-hours.", "These runs were for 7 cuts of its faces together."]}}